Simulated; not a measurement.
{"formula": "Ag2In2Se3S", "space_group": "C2", "property": "point defect", "of": {"defect": "Sn on In's site"}, "method": {"name": "DD-RSH-CAM supercell at one k-point, with the atoms held where r²SCAN+rVV10 left them after a search in PBEsol, and corrected for its size", "program": "VASP 6.6.1, with our DFT code for the band gap and the permittivities, and pydefect 0.10.1 for the correction", "known_error": "Seventeen donors' levels were 0.19 eV from measured ones on average, but the six deeper than 0.1 eV were 0.4 off and the worst 1.7."}, "notes": ["Charges from +1 to −1 were calculated, in a supercell of 48 atoms whose images lie 11.3 Å apart. There, at one mean-value k-point, away from Γ, VASP relaxed nine defect structures with PBEsol, and then, with r²SCAN+rVV10, the best at each charge that the defect held. A relaxation stops, often at its first step in the second functional, once it is predicted to gain under 4 meV more in the first or 8 meV in the second, and that gain is counted. One that runs out of steps may have up to 50 meV left. The size correction (after Kumagai and Oba) uses a static permittivity of 10.5 to 11.5 by axis.", "Only the nearest neighbours are listed, so longer bonds may be left out.", "A shallow level's depth isn't the hybrid's own, since the model takes its mass and permittivity from the study in r²SCAN.", "The remaining notes are on the crystal's structure and ground state.", "r²SCAN+rVV10 puts Cu's and Ag's filled d levels too high, so such a compound's gap is typically 0.6 to 1.1 eV too narrow, and can close."], "structure": {"cell": {"a": 13.032, "b": 6.131, "c": 5.966, "beta": 117.44}, "sites": [["Ag", "4c", 0.1118, 0, 0.8065], ["In", "4c", 0.1266, 0.5084, 0.3721], ["Se", "2a", 0, 0.7637, 0], ["Se", "4c", 0.2403, 0.2386, 0.2365], ["S", "2b", 0, 0.292, 0.5]], "relaxed_in": "r²SCAN+rVV10", "starting_structure": "a calculated one, made by putting other elements into a structure from the Materials Project or the Crystallography Open Database and relaxing it with the learned potential PET-OMat"}, "values": {"host_band_gap_eV": 1.55, "stable_charges": [1, 0], "transition_levels": [{"charges": "+1/0", "above_valence_band_eV": 1.54, "below_conduction_band_eV": 0.01, "kind": "shallow donor"}]}, "ground_state": {"method": "r²SCAN+rVV10", "program": "our DFT code", "energy_above_hull_meV_per_atom": 2, "magnetic_order": "none"}, "notes_on_the_results": {"notes": ["VASP then ran DD-RSH-CAM on three of the defect's structures and on the perfect cell, with the atoms held. Those are the states that were stable in r²SCAN or might become so, and the hybrid hasn't tested any other charge. The valence-band top is the perfect cell's highest level, moved by r²SCAN's step from its k-point to the true top, and the gap of 1.5 eV is DD-RSH-CAM's by our DFT code. DD-RSH-CAM's share of exact exchange falls from 100% at short range to 13% at long range, which is the inverse of the crystal's electronic permittivity, and is half way between at 0.4 Å.", "As the Fermi level rises through the gap, the defect's charge goes from +1 to 0. (+1/0) is shallow: no deeper state of its electron was found, and a hydrogen-like model with a calculated band mass of 0.12 free-electron masses binds it by roughly 0.013 eV. No negative state was found to be stable in the gap (though the crossing (+1/−1) lies only 0.25 eV inside the conduction band).", "Counting from the valence-band top, the study from r²SCAN+rVV10's energies, in HSE06's gap of 1.2 eV, has (+1/0) shallow, about 0.013 eV from the conduction-band bottom by a hydrogen-like model.", "At a charge of +1, it has 1 S at 2.45 Å and 3 Se at 2.57 Å, where In had 1 S at 2.50 Å and 3 Se at 2.59 Å."]}, "run_times": {"this_property": ["Our DFT code, r²SCAN DFPT permittivity and Born charges with their ground state (8 atoms, 200 k-points, further k-points of its own for the field's response): 90 s on 16 vCPUs (AMD EPYC).", "Our DFT code, RPA@r²SCAN dielectric matrix at one q-point with its ground state (8 atoms, 4 k-points, 883 empty bands, 150 eV screening cutoff): 19 s on 16 vCPUs (AMD EPYC).", "Our DFT code, DD-RSH-CAM single point (8 atoms, 75 k-points): 88 s on 16 vCPUs (AMD EPYC).", "Our DFT code, r²SCAN single point, 2 runs (8 atoms): 6 s (50 k-points) and 24 s (200 k-points) on 4 vCPUs (AMD EPYC).", "Our DFT code, r²SCAN single point with band energies (8 atoms, 135 k-points, bands at 179 k-points): 15 s on 16 vCPUs (AMD EPYC).", "Our DFT code, r²SCAN single point with band energies, 2 runs (8 atoms): 18 s (135 k-points, bands at 5 k-points) and 23 s (5×5×5 k-mesh, bands at 4 k-points) on 4 vCPUs (AMD EPYC).", "Our DFT code, HSE06 single point (8 atoms, 75 k-points): 78 s on 16 vCPUs (AMD EPYC).", "Our DFT code, r²SCAN DFPT Γ-point phonons, permittivity and Born charges with their ground state (8 atoms, 200 k-points, further k-points of its own for the field's response): 2.3 min on 16 vCPUs (AMD EPYC).", "pydefect, finite-size charge corrections, 10 runs: 2 to 4 s each on 4 vCPUs (AMD EPYC), summing to 26 s.", "Its runs, timed or not, include those on the perfect crystal, and the semilocal search for the defect's structures."]}}